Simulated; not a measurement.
{"formula": "UIrSn", "space_group": "P-62m", "property": "Bader charges", "method": {"name": "r²SCAN, with Bader's analysis of the density", "program": "our DFT code", "known_error": "In our tests on over 100 crystals, our DFT code's and VASP's mean charges of an element differed by 0.01 e in the median, and by about 0.3 e at most, in perchlorates, where our DFT code's match a calculation with all the electrons."}, "notes": ["Sites are numbered by element in the order of the structure's list, and are given only where an element's atoms differ by 0.05 e or more.", "A Bader charge is not an oxidation state: in a salt it's usually smaller, and in an alloy it also counts how the atoms share the space.", "Our own script averages the atoms' charges, and gives any maximum of the density on a bond between two like atoms of a non-metal or metalloid to those atoms.", "Electrons between the atoms, as in an electride, count as an atom's unless the density has a maximum there.", "The values leave out spin–orbit coupling.", "The remaining notes are on the crystal's structure and ground state.", "A partly filled 5f shell has several states in r²SCAN, and a calculation can end in one that is up to 0.1 eV per atom above the lowest, with another gap and another ranking of the magnetic orders. In our tests, r²SCAN's volumes for metals with moments on uranium ran from 4% too small to 7% too large.", "DFT can miss strong correlation in the 5f bands of uranium, so the real states at the Fermi level may be quite different.", "r²SCAN can give a metal moments that are too large, or that the real one lacks, and can choose the wrong order."], "caution": "The crystal's structure or ground state is in some doubt; see the notes after the results.", "values": {"mean_charges_e": {"U": 1.51, "Ir": -1.65, "Sn": 0.14}, "charges_of_unlike_sites_e": {"Ir1": -1.53, "Ir2": -1.71}, "mean_basin_volumes_Å3": {"U": 20.7, "Ir": 23.9, "Sn": 19.8}}, "structure": {"cell": {"a": 7.409, "c": 4.064}, "sites": [["U", "3f", 0.412, 0, 0], ["Ir", "1a", 0, 0, 0], ["Ir", "2d", "1/3", "2/3", 0.5], ["Sn", "3g", 0.7474, 0, 0.5]], "relaxed_in": "r²SCAN", "starting_structure": "a calculated one from the Materials Project"}, "ground_state": {"method": "r²SCAN", "program": "our DFT code", "energy_above_hull_meV_per_atom": 0, "magnetic_order": "antiferromagnetic", "kind_of_order_is_decided_in_this_method": false}, "notes_on_the_results": {"notes": ["The remaining notes are on the crystal's structure and ground state.", "Learned potentials relaxed some other structures of this formula and put them higher, and DFT didn't calculate them, so one may still be lower.", "The ground state's moments on uranium are the spins alone, without the orbital moments that spin–orbit coupling brings. The real moments on uranium, and their order, may be quite different, and in many such metals they vanish.", "The magnetic order is undecided, since the lowest states are too close to rank with confidence.", "In its magnetic order, a distortion strains the crystal by up to 0.4% and shifts atoms by up to 0.03 Å, which is averaged out in the structure that is given."]}, "run_times": {"this_property": ["Our DFT code, r²SCAN single point with Bader charges (18 atoms, 288 k-points, spin-polarised): 4.0 min on 16 vCPUs (AMD EPYC)."]}}